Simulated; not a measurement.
{"formula": "SiCl2", "space_group": "Pnma", "property": "spin–orbit splittings at the band edges", "method": {"name": "r²SCAN with spin–orbit coupling", "program": "dft", "known_error": "In our tests on 11 semiconductors with no atom heavier than tellurium, r²SCAN's split-off energies were typically 5% under the measured ones (in Carrier and Wei, arXiv:cond-mat/0403409), while its gaps are usually too narrow, and its spin splittings have had only one test against measurement (Sakano et al., arXiv:1205.3005)."}, "notes": ["The bands, and so the gap, were made self-consistent with spin–orbit coupling, with no atom moved.", "The crystal has an inversion, which with time reversal keeps every level twofold, so no band's spins are split.", "Coordinates of k are in the reciprocal axes of the conventional cell.", "The remaining notes are on the crystal's structure and ground state.", "The gap of a halide in r²SCAN+rVV10 is typically 25 to 35% too narrow, by our tests."], "structure": {"cell": {"a": 6.49, "b": 3.954, "c": 12.7}, "sites": [["Si", "4c", 0.0947, 0.25, 0.0126], ["Cl", "4c", 0.202, 0.25, 0.1645], ["Cl", "4c", 0.3327, 0.25, 0.9065]], "relaxed_in": "r²SCAN+rVV10", "starting_structure": "a calculated one from the Materials Project"}, "values": {"r²SCAN_gap_without_the_coupling_eV": 2.11, "r²SCAN_gap_with_the_coupling_eV": 2.11, "valence_top_at": "near k = (0.42, 0, 0)", "conduction_bottom_at": "Γ", "valence_spin_splitting_meV": 0, "valence_spin_splitting_coefficient_α_eV_Å": 0, "conduction_spin_splitting_meV": 0, "conduction_spin_splitting_coefficient_α_eV_Å": 0}, "ground_state": {"method": "r²SCAN+rVV10", "program": "dft", "energy_above_hull_meV_per_atom": 75, "magnetic_order": "none"}, "notes_on_the_results": {"notes": ["Without the coupling, neither edge is a threefold level that lies clear of the other bands, so no split-off energy is given.", "The remaining notes are on the crystal's structure and ground state.", "The crystal's relaxation began in space group P2_12_12_1 with 12 atoms in the primitive cell, and ended within 0.03 Å of the higher symmetry of space group Pnma."]}, "run_times": {"this_property": ["r²SCAN single point, 2 runs (12 atoms): 8 s (30 k-points) and 15 s (112 k-points) on 4 vCPUs (AMD EPYC).", "r²SCAN single point with band energies (12 atoms, 30 k-points, bands at 56 k-points): 9 s on 16 vCPUs (AMD EPYC).", "r²SCAN single point with band energies (12 atoms, 30 k-points, bands at 15 k-points): 10 s on 4 vCPUs (AMD EPYC).", "r²SCAN+SOC single point with band energies (12 atoms, 30 k-points, with a search for the band edges over many further k-points): 14 s on 16 vCPUs (AMD EPYC).", "Together these used 8.3 vCPU-minutes."]}}